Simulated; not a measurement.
{"formula": "CaAu2Sb2", "space_group": "P2_1/m", "property": "optical response and colour of a metal", "method": {"name": "r²SCAN+rVV10", "program": "dft", "known_error": "In our tests on 21 metals, its reflectance near 633 nm missed the measured one by 4 percentage points in the median, but by 19 to 28 in copper, TiN and AuAl₂, and in an earlier test by 38 in VN."}, "notes": ["The spectrum is that of independent particles, without local fields or spin–orbit coupling. The free electrons' damping isn't calculated, but taken as 0.1 eV. The transitions between bands are smeared by 0.1 eV, and their lifetimes, which would smooth peaks and dips, are left out.", "A reflectance is a flat surface's at normal incidence, and the colour is that of its mirror reflection in daylight. They and ε are means over polarisations. The film is free-standing and has that mean ε, and the sunlight is AM1.5G. The sphere is far smaller than the wavelength, and a value for a range is a mean over photon energy.", "r²SCAN+rVV10 puts the filled d bands of Au too high, so any transitions from them begin too low, in a true metal by some tenths of an eV.", "The lowest plasmon is taken as the first energy at which ε₁ rises through zero with an ε₂ under 2, or under 5 if that zero is sharp. The strongest peak of energy loss can lie far higher. Over 8 eV ε₁ often grazes zero, so the plasmon can be many eV wide, and another zero could have counted. Its energy hasn't been tested against measurement."], "structure": {"cell": {"a": 4.708, "b": 4.577, "c": 11.552, "beta": 92.3}, "sites": [["Ca", "2e", 0.2367, 0.25, 0.2661], ["Au", "2e", 0.443, 0.25, 0.8417], ["Au", "2e", 0.654, 0.25, 0.4692], ["Sb", "2e", 0.181, 0.25, 0.6344], ["Sb", "2e", 0.8, 0.25, 0.0251]], "relaxed_in": "r²SCAN+rVV10", "starting_structure": "a calculated one from the Alexandria database"}, "values": {"unscreened_plasma_energy_of_free_electrons_eV": 2.97, "least_unscreened_plasma_energy_over_polarisations_eV": 1.66, "polarisation_of_plasmon_and_onset": "in the direction in which the crystal conducts best", "lowest_plasmon_eV": 12.48, "interband_onset_eV": null, "reflectance_percent": {"450 nm": 53, "550 nm": 52, "633 nm": 53, "650 nm": 53}, "permittivity_at_633_nm": {"ε1": 4.9, "ε2": 21}, "interband_ε2": {"0.5 eV": 26, "0.75 eV": 27, "1 eV": 24, "1.25 eV": 24, "1.5 eV": 23, "2 eV": 21, "3 eV": 16, "5 eV": 5.8}, "colour_CIELAB": {"L*": 77, "a*": 0, "b*": 0, "C*": 0}, "sunlight_absorbed_by_an_opaque_piece_percent": 46, "daylight_through_a_10_nm_film_percent": 21, "width_of_hyperbolic_range_eV": 0.0, "absorption_of_a_small_sphere_in_water_um2_per_um3": {"400 to 700 nm": 13, "700 to 1350 nm": 4.3}, "mean_interband_ε2_from_800_to_2500_nm": 25}, "ground_state": {"method": "r²SCAN+rVV10", "program": "dft", "energy_above_hull_meV_per_atom": 62, "magnetic_order": "none"}, "notes_on_the_results": {"notes": ["The free electrons' plasma energy is 2.97 eV (4.0 along b, 2.8 at 13° from a and 1.7 at 16° from c). The plasmon is given for light polarised in the direction in which the crystal conducts best. That polarisation's ε₁ first rises through zero at 1.06 eV, but with an ε₂ of 31 that is too damped to count as a plasmon. The lowest zero that is sharp, or has little loss, is the plasmon at 12.48 eV.", "Up to 8 eV, the mean ε₂ of the transitions between bands has a local peak of 27 at 0.7 eV. For light polarised in the direction in which the crystal conducts best, the ε₂ of the transitions between bands is already over 1 at 0.3 eV, the lowest energy that is looked at, so no onset is given. A clear window, in which it stays under 1 just above the plasmon, is looked for only where the plasmon lies under 5 eV.", "At 633 nm, by axis, ε is −3.2 + 20i along b, 5.3 + 24i nearly perpendicular to the bc plane and 13 + 21i at 5° from c. Depending on the polarisation, the reflectance runs from 49 to 57%, a contrast of 8 points.", "The absorption of a small sphere of it in water has no strong, clear peak between 0.5 and 5 eV, but rises to 90 μm² per μm³ by 5 eV. The sphere's plasmon needs ε₁ near −3.5 and a small ε₂.", "From 0.3 eV, the lowest energy that is looked at, to 1.05 eV, ε₁ is negative for one polarisation and positive for another, and that is the widest of several such stretches. But to count as hyperbolic it has to be larger in size than ε₂ in both, and no such range is 0.05 eV wide. Within that stretch it comes nearest at 0.35 eV, where ε is −66 + 71i along b and 18 + 20i at 21° from c."]}, "run_times": {"this_property": ["r²SCAN+rVV10 single point with independent-particle optics (10 atoms, 240 k-points, 120-point k-mesh for the optics, 160 bands, k·p interpolation between the k-points): 53 s on 16 vCPUs (AMD EPYC)."]}}